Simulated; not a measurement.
{"series": "cyclo[CCCH(O)CHCHCH]* → CHCHCHCCCHO*, on the clean faces of conductors", "what_changes": "the face", "about": "These values are gathered from the members' own records, and the series may have further members that aren't given here. A pair of members is compared in the methods that have both. The methods disagree on it if two put it in opposite orders, each by more than any stated margin, and it's otherwise too close to tell if one is within that margin. Signs are counted likewise. A percentage is null where the mean size is within the margin. Agreement between methods doesn't show that they're right.", "quantities": [{"quantity": "the reaction's energy, in eV", "methods_and_checks": ["Plane-wave PAW DFT. rev-vdW-DF2 made the structures and vibrations, from starts that learned potentials proposed, and r²SCAN+rVV10, optB88-vdW and RPBE are single points on those structures. optB88-vdW is close kin to rev-vdW-DF2, so their agreement shows little, and RPBE has no dispersion, so it binds large fragments too weakly. A star marks what is adsorbed. Each fragment is alone in its cell on a clean face, where a film that grows is crowded and rough. Energies are electronic, with no zero-point energy unless they say so. Against 9 binding energies of H, O and small molecules on Ru, Rh and Ir, derived from measurements, the mean absolute error was 0.33 eV (29% of the mean size) in rev-vdW-DF2, 0.49 (43%) in r²SCAN+rVV10, 0.33 (29%) in optB88-vdW and 0.29 (25%) in RPBE. In rev-vdW-DF2, all of them were too strong. RPBE's error is mostly that of NH₃ and two alkanes, which it binds too weakly or not at all. In rev-vdW-DF2, 7 differences between them of over 0.2 eV (0.61 on average) were 25% off, and 100% had the right sign. So rev-vdW-DF2 missed our pass mark (0.2 eV and 25%, with differences under 50% off and 85% right in sign). Trends between faces are barely tested. No measured case had a halogen, a precursor or a large ligand, or was on Mo or a compound."], "members": [{"member": "Ir(211)", "rev-vdW-DF2": -0.31, "r²SCAN+rVV10": -0.3, "optB88-vdW": -0.36, "RPBE": -0.67}, {"member": "Mo(110)", "rev-vdW-DF2": -0.7, "r²SCAN+rVV10": -0.77, "optB88-vdW": -0.74, "RPBE": -0.74}, {"member": "Rh(211)", "rev-vdW-DF2": -0.16, "r²SCAN+rVV10": -0.13, "optB88-vdW": -0.18, "RPBE": -0.24}, {"member": "Ru(10-11)", "rev-vdW-DF2": -0.74, "r²SCAN+rVV10": -0.77, "optB88-vdW": -0.67, "RPBE": -0.8}], "agreement": {"margin": 0.05, "all methods but RPBE": {"on_each_member's_sign": {"agree": 4, "disagree": 0}, "on_each_pair's_order": {"agree": 5, "disagree": 0, "too_close_to_tell": 1}}, "all methods": {"on_each_member's_sign": {"agree": 4, "disagree": 0}, "on_each_pair's_order": {"agree": 5, "disagree": 1}}, "r²SCAN+rVV10 against rev-vdW-DF2": {"on_each_member's_sign": {"agree": 4, "disagree": 0}, "on_each_pair's_order": {"agree": 5, "disagree": 0, "too_close_to_tell": 1}, "mean_difference": -0.015, "mean_absolute_difference_as_percent_of_the_mean_size": 7.3, "mean_absolute_difference_in_changes_between_members_as_percent_of_their_mean_size": 16.0}, "optB88-vdW against rev-vdW-DF2": {"on_each_member's_sign": {"agree": 4, "disagree": 0}, "on_each_pair's_order": {"agree": 5, "disagree": 0, "too_close_to_tell": 1}, "mean_difference": -0.01, "mean_absolute_difference_as_percent_of_the_mean_size": 9.4, "mean_absolute_difference_in_changes_between_members_as_percent_of_their_mean_size": 17.8}, "RPBE against rev-vdW-DF2": {"on_each_member's_sign": {"agree": 4, "disagree": 0}, "on_each_pair's_order": {"agree": 5, "disagree": 0, "too_close_to_tell": 1}, "mean_difference": -0.135, "mean_absolute_difference_as_percent_of_the_mean_size": 28.3, "mean_absolute_difference_in_changes_between_members_as_percent_of_their_mean_size": 46.0}}}, {"quantity": "the barrier, as the rise from the reactants to the highest of them, the top and the products, in eV", "methods_and_checks": ["Plane-wave PAW DFT. rev-vdW-DF2 made the structures and vibrations, from starts that learned potentials proposed, and r²SCAN+rVV10, optB88-vdW and RPBE are single points on those structures. optB88-vdW is close kin to rev-vdW-DF2, so their agreement shows little, and RPBE has no dispersion, so it binds large fragments too weakly. A star marks what is adsorbed. Each fragment is alone in its cell on a clean face, where a film that grows is crowded and rough. Energies are electronic, with no zero-point energy unless they say so. Against 15 barriers of small molecules on Ru, Rh, Ir and NiAl, derived from measurements (three are those of functionals that match molecular beams, one of them RPBE), the mean absolute error was 0.41 eV (46% of the mean size) in rev-vdW-DF2, 0.50 (55%) in r²SCAN+rVV10, 0.35 (39%) in optB88-vdW and 0.16 (18%) in RPBE. On average rev-vdW-DF2 put the 7 from the gas 0.56 eV (77%) too low, the 5 splittings on the surface 0.29 eV (31%) too low and the 3 recombinations 0.28 eV (22%) too high. In rev-vdW-DF2, 29 differences between them of over 0.2 eV (0.87 on average) were 58% off, and 86% had the right sign. So rev-vdW-DF2 missed our pass mark (0.2 eV and 25%, with differences under 50% off and 85% right in sign). RPBE met it. Trends between faces are barely tested. No measured case had a halogen, a precursor or a large ligand, or was on Mo or a silicide."], "members": [{"member": "Ir(211)", "rev-vdW-DF2": 0.84, "r²SCAN+rVV10": 0.88, "optB88-vdW": 0.83, "RPBE": 0.85}, {"member": "Mo(110)", "rev-vdW-DF2": 0.86, "r²SCAN+rVV10": 0.92, "optB88-vdW": 0.91, "RPBE": 0.93}, {"member": "Rh(211)", "rev-vdW-DF2": 0.9, "r²SCAN+rVV10": 0.97, "optB88-vdW": 0.85, "RPBE": 0.77}, {"member": "Ru(10-11)", "rev-vdW-DF2": 0.72, "r²SCAN+rVV10": 0.71, "optB88-vdW": 0.81, "RPBE": 0.78}], "agreement": {"margin": 0.05, "all methods but RPBE": {"on_each_member's_sign": {"agree": 4, "disagree": 0}, "on_each_pair's_order": {"agree": 1, "disagree": 0, "too_close_to_tell": 5}}, "all methods": {"on_each_member's_sign": {"agree": 4, "disagree": 0}, "on_each_pair's_order": {"agree": 1, "disagree": 1, "too_close_to_tell": 4}}, "r²SCAN+rVV10 against rev-vdW-DF2": {"on_each_member's_sign": {"agree": 4, "disagree": 0}, "on_each_pair's_order": {"agree": 4, "disagree": 0, "too_close_to_tell": 2}, "mean_difference": 0.04, "mean_absolute_difference_as_percent_of_the_mean_size": 5.4, "mean_absolute_difference_in_changes_between_members_as_percent_of_their_mean_size": 46.4}, "optB88-vdW against rev-vdW-DF2": {"on_each_member's_sign": {"agree": 4, "disagree": 0}, "on_each_pair's_order": {"agree": 1, "disagree": 0, "too_close_to_tell": 5}, "mean_difference": 0.02, "mean_absolute_difference_as_percent_of_the_mean_size": 6.0, "mean_absolute_difference_in_changes_between_members_as_percent_of_their_mean_size": 85.7}, "RPBE against rev-vdW-DF2": {"on_each_member's_sign": {"agree": 4, "disagree": 0}, "on_each_pair's_order": {"agree": 2, "disagree": 1, "too_close_to_tell": 3}, "mean_difference": 0.0025, "mean_absolute_difference_as_percent_of_the_mean_size": 8.1, "mean_absolute_difference_in_changes_between_members_as_percent_of_their_mean_size": 116.1}}}]}